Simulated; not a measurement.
{"series": "Exchange of NEt2 in Si(NEt2)Z3 with NH3, in the gas", "what_changes": "the ligand Z, which stays", "about": "These values are gathered from the members' own records, and the series may have further members that aren't given here. A pair of members is compared in the methods that have both. The methods disagree on it if two put it in opposite orders, each by more than any stated margin, and it's otherwise too close to tell if one is within that margin. Signs are counted likewise. A percentage is null where the mean size is within the margin. Agreement between methods doesn't show that they're right.", "quantities": [{"quantity": "the reaction's enthalpy at 298 K, in kJ/mol", "methods_and_checks": ["Single points, in Gaussian bases, on PBE0-D3(BJ) structures, with shared vibrational and spin–orbit terms. CCSD(T) is in a triple-zeta basis, with MP2's correction to quadruple zeta. A member may never have been made. The check that follows covers only the members that are marked as within it. On 30 measured exchange enthalpies (nearly all the mean, per ligand, of replacing all of a centre's halides, methyls or hydrides with HF or water), ωB97M-V is off by a mean of 5 kJ/mol (11%), and passes the marks that were set beforehand."], "members": [{"member": "SiH3(NEt2) (Z = H)", "ωB97M-V": -3.2, "PBE0-D3(BJ)": -2.5, "r²SCAN-D4": -4.6, "ωB97M(2)": -2.7, "CCSD(T)": -1.7}, {"member": "SiMe3(NEt2) (Z = Me)", "ωB97M-V": -2.3, "PBE0-D3(BJ)": -3.2, "r²SCAN-D4": -5.6, "ωB97M(2)": -2.8, "CCSD(T)": -1.3}, {"member": "Si(NEt2)4 (Z = NEt2, diethylamido)", "ωB97M-V": 6.4, "PBE0-D3(BJ)": -1.6, "r²SCAN-D4": -1.0, "ωB97M(2)": 3.7}], "agreement": {"margin": 4.0, "all methods": {"on_each_member's_sign": {"agree": 0, "disagree": 0, "too_close_to_tell": 3}, "on_each_pair's_order": {"agree": 0, "disagree": 0, "too_close_to_tell": 3}}, "PBE0-D3(BJ) against ωB97M-V": {"on_each_member's_sign": {"agree": 0, "disagree": 0, "too_close_to_tell": 3}, "on_each_pair's_order": {"agree": 0, "disagree": 0, "too_close_to_tell": 3}, "mean_difference": -2.73, "mean_absolute_difference_as_percent_of_the_mean_size": null, "mean_absolute_difference_in_changes_between_members_as_percent_of_their_mean_size": 90.6}, "r²SCAN-D4 against ωB97M-V": {"on_each_member's_sign": {"agree": 0, "disagree": 0, "too_close_to_tell": 3}, "on_each_pair's_order": {"agree": 1, "disagree": 0, "too_close_to_tell": 2}, "mean_difference": -4.03, "mean_absolute_difference_as_percent_of_the_mean_size": null, "mean_absolute_difference_in_changes_between_members_as_percent_of_their_mean_size": 62.5}, "ωB97M(2) against ωB97M-V": {"on_each_member's_sign": {"agree": 0, "disagree": 0, "too_close_to_tell": 3}, "on_each_pair's_order": {"agree": 2, "disagree": 0, "too_close_to_tell": 1}, "mean_difference": -0.9, "mean_absolute_difference_as_percent_of_the_mean_size": null, "mean_absolute_difference_in_changes_between_members_as_percent_of_their_mean_size": 33.3}, "CCSD(T) against ωB97M-V": {"on_each_member's_sign": {"agree": 0, "disagree": 0, "too_close_to_tell": 2}, "on_each_pair's_order": {"agree": 0, "disagree": 0, "too_close_to_tell": 1}, "mean_difference": 1.25, "mean_absolute_difference_as_percent_of_the_mean_size": null, "mean_absolute_difference_in_changes_between_members_as_percent_of_their_mean_size": null}}}, {"quantity": "the saddle point's enthalpy over the separate reactants at 298 K, in kJ/mol", "methods_and_checks": ["Single points, in Gaussian bases, on PBE0-D3(BJ) structures, with shared vibrational and spin–orbit terms. CCSD(T) is in a triple-zeta basis, with MP2's correction to quadruple zeta. A member may never have been made. The check that follows covers only the members that are marked as within it. A check on 9 measured activation energies (of β-hydride elimination from alkyls of B, Al and Ga, and of the decay of SiH4, Si2H6 and GeH4) missed its marks, as only 5 gave a saddle in PBE0. With ωB97M-V added for such saddles, 9 of the same cases give one, and ωB97M-V is off by a mean of 10 kJ/mol (6.3%), and most on Si2H6, whose saddle lies under its products. Its changes between like molecules are 83% off, and too few are clear for a verdict. Any complex of the two reactants isn't calculated here. Where a Lewis acid meets a base such as NH3 or H2O, the barrier from their complex can be higher by 100 kJ/mol or more."], "members": [{"member": "SiH3(NEt2) (Z = H)", "ωB97M-V": 105.4, "PBE0-D3(BJ)": 90.8, "r²SCAN-D4": 90.2, "ωB97M(2)": 108.6, "CCSD(T)": 108.7}, {"member": "SiMe3(NEt2) (Z = Me)", "ωB97M-V": 139.8, "PBE0-D3(BJ)": 130.4, "r²SCAN-D4": 128.6, "ωB97M(2)": 141.8, "CCSD(T)": 140.4}, {"member": "Si(NEt2)4 (Z = NEt2, diethylamido)", "ωB97M-V": 182.4, "PBE0-D3(BJ)": 171.4, "r²SCAN-D4": 171.0, "ωB97M(2)": 182.5}], "agreement": {"margin": 4.0, "all methods": {"on_each_member's_sign": {"agree": 3, "disagree": 0}, "on_each_pair's_order": {"agree": 3, "disagree": 0}}, "PBE0-D3(BJ) against ωB97M-V": {"on_each_member's_sign": {"agree": 3, "disagree": 0}, "on_each_pair's_order": {"agree": 3, "disagree": 0}, "mean_difference": -11.7, "mean_absolute_difference_as_percent_of_the_mean_size": 8.2, "mean_absolute_difference_in_changes_between_members_as_percent_of_their_mean_size": 6.8}, "r²SCAN-D4 against ωB97M-V": {"on_each_member's_sign": {"agree": 3, "disagree": 0}, "on_each_pair's_order": {"agree": 3, "disagree": 0}, "mean_difference": -12.6, "mean_absolute_difference_as_percent_of_the_mean_size": 8.8, "mean_absolute_difference_in_changes_between_members_as_percent_of_their_mean_size": 5.2}, "ωB97M(2) against ωB97M-V": {"on_each_member's_sign": {"agree": 3, "disagree": 0}, "on_each_pair's_order": {"agree": 3, "disagree": 0}, "mean_difference": 1.77, "mean_absolute_difference_as_percent_of_the_mean_size": 1.2, "mean_absolute_difference_in_changes_between_members_as_percent_of_their_mean_size": 4.0}, "CCSD(T) against ωB97M-V": {"on_each_member's_sign": {"agree": 2, "disagree": 0}, "on_each_pair's_order": {"agree": 1, "disagree": 0}, "mean_difference": 1.95, "mean_absolute_difference_as_percent_of_the_mean_size": 1.6, "mean_absolute_difference_in_changes_between_members_as_percent_of_their_mean_size": 7.8}}}]}